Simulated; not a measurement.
{"formula": "AuGeAs", "space_group": "C2", "property": "orbital make-up of the electronic states", "method": {"name": "r²SCAN, with Löwdin's projections of the states", "program": "our DFT code", "known_error": "In our tests on 61 crystals, our DFT code and VASP agreed within 0.05 eV on a centre and 1 point on a share nine times in ten, but another choice of orbitals often changes a share by 10 to 60% of itself, and typically moves a centre by 0.1 eV, or by 0.3 for an early metal's d and 0.7 for a metal's p."}, "notes": ["Our DFT code projects the states on free atoms' orbitals, made orthogonal by Löwdin's method, and our own script averages over energy, so counts and shares are approximate.", "A shell's centre is the mean energy of the middle 80% of its filled states, over all its element's atoms, and its marks are the means around their 10% and 90% points. Its count includes its share of the bonds, so a formally empty shell has one too.", "Energies are from the valence-band top, and states are counted down to −12 eV, or −17 for Ge 4s, Ge 4p, As 4s and As 4p. A shell may have gaps between its marks, so its centre is a mean and needn't be a level. Weight in a distant band can pull a mark far out, and the centre too.", "The shares of the highest filled and the lowest empty state are means over any states that are degenerate with them. Those within 0.3 eV can differ, since a flatter band nearby can outweigh that state.", "The rest of the states lies in shells that aren't named, such as most elements' outer s, or in no orbital, as between the atoms. Most metals' empty p shells aren't projected on, so their neighbours' counts and shares take in part of that weight.", "These states are calculated without spin–orbit coupling, which would split Au 5d."], "caution": "The crystal's structure or ground state is in some doubt; see the notes after the results.", "structure": {"cell": {"a": 7.51, "b": 6.267, "c": 6.338, "beta": 118.85}, "sites": [["Au", "4c", 0.2486, 0, 0.2468], ["Ge", "4c", 0.1858, 0.3693, 0.0791], ["As", "4c", 0.1853, 0.1255, 0.5851]], "relaxed_in": "r²SCAN", "starting_structure": "a calculated one from the Materials Project"}, "values": {"filled_shells": {"Au 5d": {"electrons_per_atom": 9.5, "centre_eV": -4.9, "lower_mark_eV": -6.4, "upper_mark_eV": -3.5}, "Ge 4s": {"electrons_per_atom": 1.5, "centre_eV": -8.63, "lower_mark_eV": -11.7, "upper_mark_eV": -3.6}, "Ge 4p": {"electrons_per_atom": 2.7, "centre_eV": -3.35, "lower_mark_eV": -8.4, "upper_mark_eV": -0.9}, "As 4s": {"electrons_per_atom": 1.7, "centre_eV": -11.33, "lower_mark_eV": -13.3, "upper_mark_eV": -5.1}, "As 4p": {"electrons_per_atom": 3.5, "centre_eV": -3.67, "lower_mark_eV": -7.9, "upper_mark_eV": -1.0}}, "shares_within_0.3_eV_of_the_valence_band_top_percent": {"As 4p": 46, "Ge 4p": 38, "Au 5d": 3, "Ge 4s": 3, "As 4s": 2, "the rest": 9}, "shares_within_0.3_eV_of_the_conduction_band_bottom_percent": {"Ge 4p": 25, "As 4p": 23, "Au 5d": 17, "Ge 4s": 15, "As 4s": 10, "the rest": 9}, "shares_of_the_highest_filled_state_percent": {"As 4p": 48, "Ge 4p": 38, "Ge 4s": 3, "Au 5d": 1, "As 4s": 1, "the rest": 9}, "shares_of_the_lowest_empty_state_percent": {"Au 5d": 22, "Ge 4p": 22, "As 4p": 19, "Ge 4s": 17, "As 4s": 12, "the rest": 8}}, "ground_state": {"method": "r²SCAN", "program": "our DFT code", "energy_above_hull_meV_per_atom": 36, "magnetic_order": "none"}, "notes_on_the_results": {"notes": ["The remaining notes are on the crystal's structure and ground state.", "The crystal lies 36 meV per atom above another structure of this formula, one from our own calculations in space group Cc.", "In r²SCAN, a gap as narrow as this crystal's is often half the real one, or less."]}, "run_times": {"this_property": ["Our DFT code, r²SCAN single point with density of states (6 atoms, 294 k-points, 1,440-point k-mesh for the density of states): 24 s on 16 vCPUs (AMD EPYC)."]}}